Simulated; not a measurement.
{"formula": "Ba2Mn3Sb2O2", "space_group": "I4/mmm", "property": "orbital make-up of the electronic states", "method": {"name": "r²SCAN, with Löwdin's projections of the states", "program": "our DFT code", "known_error": "In our tests on 61 crystals, our DFT code and VASP agreed within 0.05 eV on a centre and 1 point on a share nine times in ten, but another choice of orbitals often changes a share by 10 to 60% of itself, and typically moves a centre by 0.1 eV, or by 0.3 for an early metal's d and 0.7 for a metal's p."}, "notes": ["Our DFT code projects the states on free atoms' orbitals, made orthogonal by Löwdin's method, and our own script averages over energy, so counts and shares are approximate.", "A shell's centre is the mean energy of the middle 80% of its filled states, over all its element's atoms, and its marks are the means around their 10% and 90% points. Its count includes its share of the bonds, so a formally empty shell has one too.", "What a shell has below the lowest energy that is counted, as in the 2s bands of N, O and F, is left out, so its count can be short.", "Energies are from the Fermi level, and states are counted down to −12 eV, or −17 for Ba 5p and Sb 5s. A shell may have gaps between its marks, so its centre is a mean and needn't be a level. Weight in a distant band can pull a mark far out, and the centre too.", "Densities of states are of both spins, and are converged to about 5%, except beside narrow peaks and in dips. Those at the Fermi level are averaged over about 0.1 eV, so beside a steep edge they take in its tail.", "The rest of the states lies in shells that aren't named, such as most elements' outer s, or in no orbital, as between the atoms. Most metals' empty p shells aren't projected on, so their neighbours' counts and shares take in part of that weight.", "The empty d shell of Ba is projected on for the shares, and not for the counts.", "The d shell of Ba is wide enough to take in part of the neighbours' states, so its weight at the Fermi level can be too high.", "These states are calculated without spin–orbit coupling, which would split Ba 5p and Sb 5p.", "The remaining notes are on the crystal's structure and ground state.", "r²SCAN can give a metal moments that are too large, or that the real one lacks, and can choose the wrong order.", "r²SCAN's large moments on Mn made several metals' volumes over 5% too large in our tests."], "caution": "The crystal's structure or ground state is in some doubt; see the notes after the results.", "values": {"filled_shells": {"Ba 5p": {"electrons_per_atom": 5.9, "centre_eV": -13.8, "lower_mark_eV": -14.3, "upper_mark_eV": -13.0}, "Mn 3d": {"electrons_per_atom": 5.4, "centre_eV": -4.04, "lower_mark_eV": -5.2, "upper_mark_eV": -2.1}, "Sb 5s": {"electrons_per_atom": 1.7, "centre_eV": -10.16, "lower_mark_eV": -10.9, "upper_mark_eV": -7.2}, "Sb 5p": {"electrons_per_atom": 4.5, "centre_eV": -3.19, "lower_mark_eV": -5.1, "upper_mark_eV": -1.7}, "O 2p": {"electrons_per_atom": 5.3, "centre_eV": -4.22, "lower_mark_eV": -5.8, "upper_mark_eV": -2.8}}, "states_at_the_fermi_level_per_eV_per_atom": 0.16, "mean_states_per_eV_per_atom_in_ranges_from_the_fermi_level": {"−1.5 to 0 eV": 0.12, "−0.3 to 0 eV": 0.048, "0 to 0.3 eV": 0.49, "0 to 1.5 eV": 0.74}, "shares_at_the_fermi_level_percent": {"Mn 3d": 60, "Ba 5d": 15, "O 2p": 5, "Sb 5p": 1, "the rest": 18}, "states_at_the_fermi_level_per_eV_per_atom_of_its_element": {"Ba 5d": 0.11, "Mn 3d": 0.29, "Sb 5s": 0.003, "Sb 5p": 0.009, "O 2p": 0.039}}, "structure": {"cell": {"a": 4.338, "c": 20.978}, "sites": [["Ba", "4e", 0, 0, 0.4176], ["Mn", "2a", 0, 0, 0], ["Mn", "4d", 0, 0.5, 0.25], ["Sb", "4e", 0, 0, 0.1706], ["O", "4c", 0, 0.5, 0]], "relaxed_in": "r²SCAN", "starting_structure": "a calculated one from the Materials Project"}, "ground_state": {"method": "r²SCAN", "program": "our DFT code", "energy_above_hull_meV_per_atom": 7, "magnetic_order": "antiferromagnetic"}, "notes_on_the_results": {"notes": ["Within 1.5 eV of the Fermi level the density of states, per eV and atom and averaged over about 0.1 eV, is highest (1.47) at +1.10 eV. Within 1.5 eV of the Fermi level it is lowest (0.026) at −0.30 eV.", "The remaining notes are on the crystal's structure and ground state.", "In its magnetic order, a distortion shifts atoms by up to 0.01 Å, which is averaged out in the structure that is given.", "The ground state's bands, in r²SCAN, touch or overlap only slightly, and that functional can close a real gap."]}, "run_times": {"this_property": ["Our DFT code, r²SCAN single point with density of states, 2 runs (18 atoms, 192 k-points, 900-point k-mesh for the density of states, spin-polarised): 2.0 to 2.3 min each on 16 vCPUs.", "Of these, the runs added for the analysis of the shells used 32 vCPU-minutes.", "Of these, the runs added for the analysis of the Fermi level used 37 vCPU-minutes."]}}